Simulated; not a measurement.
{"formula": "Ti6CoNi", "space_group": "I4/mmm", "property": "orbital make-up of the electronic states", "method": {"name": "r²SCAN, with Löwdin's projections of the states", "program": "our DFT code", "known_error": "In our tests on 61 crystals, our DFT code and VASP agreed within 0.05 eV on a centre and 1 point on a share nine times in ten, but another choice of orbitals often changes a share by 10 to 60% of itself, and typically moves a centre by 0.1 eV, or by 0.3 for an early metal's d and 0.7 for a metal's p."}, "notes": ["Our DFT code projects the states on free atoms' orbitals, made orthogonal by Löwdin's method, and our own script averages over energy, so counts and shares are approximate.", "A shell's centre is the mean energy of the middle 80% of its filled states, over all its element's atoms, and its marks are the means around their 10% and 90% points. Its count includes its share of the bonds, so a formally empty shell has one too.", "Energies are from the Fermi level, and states are counted down to −12 eV, or −17 for Ti 3d. A shell may have gaps between its marks, so its centre is a mean and needn't be a level. Weight in a distant band can pull a mark far out, and the centre too.", "Densities of states are of both spins, and are converged to about 5%, except beside narrow peaks and in dips. Those at the Fermi level are averaged over about 0.1 eV, so beside a steep edge they take in its tail.", "The rest of the states lies in shells that aren't named, such as most elements' outer s, or in no orbital, as between the atoms. Most metals' empty p shells aren't projected on, so their neighbours' counts and shares take in part of that weight.", "The remaining notes are on the crystal's structure and ground state.", "r²SCAN puts the magnetic metals Cr, Fe and Co too low in energy beside many of their compounds, so one that has been made can seem unstable, most of all where that element is among its competing phases.", "r²SCAN can give a metal moments that are too large, or that the real one lacks, and can choose the wrong order."], "values": {"filled_shells": {"Ti 3d": {"electrons_per_atom": 3.0, "centre_eV": -1.39, "lower_mark_eV": -3.2, "upper_mark_eV": -0.3}, "Co 3d": {"electrons_per_atom": 7.8, "centre_eV": -2.44, "lower_mark_eV": -3.6, "upper_mark_eV": -1.2}, "Ni 3d": {"electrons_per_atom": 8.8, "centre_eV": -2.53, "lower_mark_eV": -3.4, "upper_mark_eV": -1.2}}, "states_at_the_fermi_level_per_eV_per_atom": 0.85, "mean_states_per_eV_per_atom_in_ranges_from_the_fermi_level": {"−1.5 to 0 eV": 1.21, "−0.3 to 0 eV": 1.17, "0 to 0.3 eV": 1.0, "0 to 1.5 eV": 1.22}, "shares_at_the_fermi_level_percent": {"Ti 3d": 74, "Ni 3d": 6, "Co 3d": 4, "the rest": 16}, "states_at_the_fermi_level_per_eV_per_atom_of_its_element": {"Ti 3d": 0.85, "Co 3d": 0.27, "Ni 3d": 0.4}}, "structure": {"cell": {"a": 4.211, "c": 13.707}, "sites": [["Ti", "4e", 0, 0, 0.2495], ["Ti", "8g", 0, 0.5, 0.1106], ["Co", "2a", 0, 0, 0], ["Ni", "2b", 0, 0, 0.5]], "relaxed_in": "r²SCAN", "starting_structure": "a calculated one from the Alexandria database"}, "ground_state": {"method": "r²SCAN", "program": "our DFT code", "energy_above_hull_meV_per_atom": 42, "magnetic_order": "antiferromagnetic"}, "notes_on_the_results": {"notes": ["Within 1.5 eV of the Fermi level the density of states, per eV and atom and averaged over about 0.1 eV, is highest (1.88) at the upper end of that range. Within 1.5 eV of the Fermi level it is lowest (0.81) at +0.05 eV."]}, "run_times": {"this_property": ["Our DFT code, r²SCAN single point with density of states (16 atoms, 243 k-points, 1,280-point k-mesh for the density of states, spin-polarised): 52 s on 16 vCPUs (AMD EPYC)."]}}